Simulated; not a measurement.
{"formula": "NbI4", "space_group": "Cmc2_1", "property": "point defect", "of": {"defect": "I vacancy", "site": ["I", "8b", 0.2438, 0.2389, 0.8407]}, "method": {"name": "r²SCAN+rVV10 supercell at one k-point, searched from several starting structures in PBEsol, corrected for its size, and set against HSE06's band edges", "program": "VASP 6.6.1, with our DFT code for the band edges and the permittivity, and pydefect 0.10.1 for the correction", "known_error": "Seven anion vacancies' levels were 0.6 eV from measured ones on average; formation energies were 0.5 eV off for Schottky and Frenkel pairs, nearly all in halides, and a like calculation of neutral oxygen vacancies was 0.8 eV off."}, "notes": ["The remaining notes are on the crystal's structure and ground state.", "The ground state's band edges weren't searched for again with spin–orbit coupling, so its gap with that may be too wide. The ground state's two gaps alone don't show whether spin–orbit coupling has inverted the bands.", "With spin–orbit coupling a gap in r²SCAN+rVV10 is usually too narrow, unless the bands are inverted, so it needn't be nearer the real one than the gap without."], "caution": "Some of these results are doubtful; see the notes after them.", "values": {"host_band_gap_eV": 1.01, "stable_charges": [1, 0], "transition_levels": [{"charges": "+1/0", "above_valence_band_eV": 0.64, "below_conduction_band_eV": 0.38}], "formation_energy_with_fermi_level_at_valence_band_top_eV": {"+1": 0.23, "0": 0.86}, "formation_energy_with_fermi_level_in_mid_gap_eV": 0.73, "growth_for_these_energies": {"chemical_potentials_from_elements_at_0_K_eV": {"I": -0.35}, "in_equilibrium_with": ["solid Nb₃I₈ from the Materials Project"]}, "unpaired_electrons": {"+1": 0, "0": 1}, "capture_of_a_carrier": {"charge_before": 0, "captures": "hole", "zero_phonon_line_eV": 0.64, "relaxation_energy_eV": 0.1, "mean_phonon_energy_meV": null, "huang_rhys_factor": null, "classical_barrier_to_nonradiative_capture_eV": null, "emission_peak_if_radiative_eV": 0.54, "emission_width_at_300_K_eV": 0.17}}, "structure": {"cell": {"a": 7.734, "b": 13.283, "c": 14.058}, "sites": [["Nb", "8b", 0.2122, 0.1252, 0], ["I", "4a", 0, 0.0128, 0.4122], ["I", "4a", 0, 0.2629, 0.0883], ["I", "4a", 0, 0.2562, 0.5763], ["I", "4a", 0, 0.4931, 0.4232], ["I", "8b", 0.2438, 0.2389, 0.8407], ["I", "8b", 0.2457, 0.0113, 0.1591]], "relaxed_in": "r²SCAN+rVV10", "starting_structure": "a calculated one from the Materials Project"}, "ground_state": {"method": "r²SCAN+rVV10", "program": "our DFT code", "energy_above_hull_meV_per_atom": 0, "magnetic_order": "none"}, "notes_on_the_results": {"notes": ["Charges from +3 to −1 were calculated, in a supercell of 60 atoms whose images lie 13.3 Å apart. There, at one mean-value k-point, away from Γ, VASP relaxed nine defect structures with PBEsol, and then, with r²SCAN+rVV10, the best at each charge that the defect held. A relaxation stops, often at its first step in the second functional, once it is predicted to gain under 4 meV more in the first or 8 meV in the second, and that gain is counted. One that runs out of steps may have up to 50 meV left. The size correction (after Kumagai and Oba) uses a static permittivity taken as 8.6 to 13.4 by axis. In our DFT code's perturbation theory with r²SCAN a polar vibration is too near zero in frequency to fix the permittivity, and that vibration is taken as real and very soft. Of three sites it is on the one that is lowest at a charge of +1, by 0.49 and 1.56 eV in PBEsol. Its other charges were started only there, and on another site its levels may differ. Of the six sites that I has, only three were calculated.", "Aligned by the mean electrostatic potential, HSE06's valence-band top lies 0.26 eV below r²SCAN+rVV10's, and its conduction-band bottom 0.20 eV above r²SCAN+rVV10's, whose gap is 0.55 eV with the supercell's settings. These values leave out spin–orbit coupling, which narrows the ground state's gap by 0.22 eV. Unless it is said below, a deep level stays put while those edges move, so its depth changes by that edge's shift.", "At a charge of +1, its nearest Nb (at first 2.71 Å away) moves about 0.5 Å outwards. At a charge of 0, with one unpaired electron and 64% of the atoms' spin on two Nb, its nearest Nb (at first 2.71 Å away) moves about 0.4 Å outwards.", "By these energies the crystal can't form from I₂ at 1000 K and 1 bar (−1.06 eV for I), so the growth that needs the least of that gas is taken, whether or not it is the best.", "At a charge of 0 the defect can capture a hole from the valence-band top, which frees 0.64 eV. The atoms then move, by 1.8 amu^½ Å in mass-weighted distance, and give 0.10 eV to phonons, so the emission peaks at 0.54 eV. Of that relaxation, 0.03 eV is the correction for the cell's size, mostly for the ions' polarisation beyond it. The motion and its forces are only those within the cell. They relax too little within the cell for the phonons' energy to be told from noise, but by a classical estimate the band is 0.17 eV wide at half its height at 300 K. As it came, that energy is 19 meV, for a Huang–Rhys factor of 5.1, which is only for information. The two states' parabolas cross 0.76 eV up, which is the classical barrier to capture without light. Any error in HSE06's gap passes into these energies. With so little relaxation the barrier can't be told from noise either. In our tests in GaN, this method's emission peaks were 0.15 to 0.9 eV too low.", "The remaining notes are on the crystal's structure and ground state.", "At its size, the gap in r²SCAN+rVV10 is typically 20 to 40% too narrow, by our tests, and can be under half the real one."]}, "run_times": {"this_property": ["Our DFT code, r²SCAN single point (20 atoms, 18 k-points): 27 s on 4 vCPUs (AMD EPYC).", "Our DFT code, r²SCAN single point (20 atoms, 75 k-points): 20 s on 16 vCPUs (AMD EPYC).", "Our DFT code, r²SCAN single point with band energies, 2 runs (20 atoms, 32 k-points): 21 s (bands at 12 k-points) and 40 s (bands at 57 k-points) on 16 vCPUs (AMD EPYC).", "Our DFT code, r²SCAN single point with band energies, 2 runs (20 atoms, 32 k-points): 30 s (bands at 4 k-points) and 46 s (bands at 7 k-points) on 4 vCPUs.", "Our DFT code, HSE06 single point with band energies (20 atoms, 18 k-points, bands at 1 k-point): 3.3 min on 32 vCPUs (Intel Xeon).", "Our DFT code, HSE06 single point (20 atoms, 18 k-points): 2.1 min on 32 vCPUs (Intel Xeon).", "Our DFT code, r²SCAN DFPT Γ-point phonons, permittivity and Born charges with their ground state (20 atoms, 75 k-points, further k-points of its own for the field's response): 10 min on 16 vCPUs (Intel Xeon).", "pydefect, finite-size charge corrections, 10 runs: 2 to 4 s each on 4 vCPUs, summing to 28 s.", "Its runs, timed or not, include those on the perfect crystal, and any on an element, but not those behind its hull of competing phases."]}}